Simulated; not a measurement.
{"formula": "Na3TlAs2", "space_group": "Ibam", "property": "spin–orbit splittings at the band edges", "method": {"name": "r²SCAN with spin–orbit coupling", "program": "dft", "known_error": "In our tests on 11 semiconductors with no atom heavier than tellurium, r²SCAN's split-off energies were typically 5% under the measured ones (in Carrier and Wei, arXiv:cond-mat/0403409), while its gaps are usually too narrow, and its spin splittings have had only one test against measurement (Sakano et al., arXiv:1205.3005)."}, "notes": ["The bands, and so the gap, were made self-consistent with spin–orbit coupling, with no atom moved.", "The crystal has an inversion, which with time reversal keeps every level twofold, so no band's spins are split.", "Coordinates of k are in the reciprocal axes of the conventional cell.", "The remaining notes are on the crystal's structure and ground state.", "The gap in r²SCAN+rVV10 is typically 20 to 30% too narrow, by our tests."], "structure": {"cell": {"a": 6.755, "b": 13.457, "c": 7.458}, "sites": [["Na", "4a", 0, 0, 0.25], ["Na", "8g", 0, 0.2593, 0.25], ["Tl", "4d", 0.5, 0, 0], ["As", "8j", 0.2383, 0.132, 0]], "relaxed_in": "r²SCAN+rVV10", "starting_structure": "a calculated one from the Alexandria database"}, "values": {"r²SCAN_gap_without_the_coupling_eV": 1.3, "r²SCAN_gap_with_the_coupling_eV": 1.28, "valence_top_at": "near k = (0.52, 0.01, 0.39)", "conduction_bottom_at": "zone-boundary point k = (0, 1, 0)", "valence_spin_splitting_meV": 0, "valence_spin_splitting_coefficient_α_eV_Å": 0, "conduction_spin_splitting_meV": 0, "conduction_spin_splitting_coefficient_α_eV_Å": 0}, "ground_state": {"method": "r²SCAN+rVV10", "program": "dft", "energy_above_hull_meV_per_atom": 55, "magnetic_order": "none"}, "notes_on_the_results": {"notes": ["Without the coupling, neither edge is a threefold level that lies clear of the other bands, so no split-off energy is given.", "The remaining notes are on the crystal's structure and ground state.", "Another structure of this formula, one built by analogy with a form of Na₃AlAs₂, in space group Ibam too but with its atoms arranged differently, lies 7 meV per atom below the crystal."]}, "run_times": {"this_property": ["r²SCAN single point, 2 runs (12 atoms): 9 s (32 k-points) and 20 s (135 k-points) on 4 vCPUs (Intel Xeon).", "r²SCAN single point with band energies (12 atoms, 32 k-points, bands at 61 k-points): 8 s on 16 vCPUs (Intel Xeon).", "r²SCAN single point with band energies, 2 runs (12 atoms, 32 k-points): 17 s (bands at 28 k-points) and 18 s (bands at 30 k-points) on 4 vCPUs (Intel Xeon).", "r²SCAN+SOC single point with band energies (12 atoms, 32 k-points, with a search for the band edges over many further k-points): 37 s on 16 vCPUs (AMD EPYC).", "Together these used 16 vCPU-minutes."]}}